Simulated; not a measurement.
{"formula": "Ba2Pd3AuGa4", "space_group": "P-4m2", "property": "Mössbauer parameters", "of": {"nucleus": "197Au"}, "method": {"name": "r²SCAN", "program": "dft", "known_error": "Those of linear gold(I) were 11 to 38% too small, and those of square-planar gold(III) up to 1.9 mm/s off, most of all where the measured one is near zero."}, "notes": ["Spin–orbit coupling is left out, which can move the gradients at and beside Au. In our tests it moved some heavy elements' by next to nothing, and Bi's in Bi₂Se₃ by over half.", "The line was fitted to shifts from −1.47 to +2.45 mm/s, so one outside that range may be further off."], "values": {"sites": {"Au": {"isomer_shift_mm_per_s": null, "quadrupole_splitting_mm_per_s": 2.21, "Vzz_1e21_V_per_m2": 20.8, "asymmetry": 0, "Vzz_axis": "along c"}}}, "structure": {"cell": {"a": 4.574, "c": 10.358}, "sites": [["Ba", "2g", 0, 0.5, 0.2489], ["Pd", "1a", 0, 0, 0], ["Pd", "2g", 0, 0.5, 0.6218], ["Au", "1b", 0.5, 0.5, 0], ["Ga", "1c", 0.5, 0.5, 0.5], ["Ga", "1d", 0, 0, 0.5], ["Ga", "2g", 0, 0.5, 0.8796]], "relaxed_in": "r²SCAN", "starting_structure": "a calculated one from the Alexandria database"}, "ground_state": {"method": "r²SCAN", "program": "dft", "energy_above_hull_meV_per_atom": 56, "magnetic_order": "none"}, "notes_on_the_results": {"notes": ["The parameters are for atoms at rest. Velocities are for the γ ray of 77.3 keV. The splitting has the sign of eQVzz, for the ground level's tabulated quadrupole moment Q of +547 mb (Stone, IAEA, INDC(NDS)-0833, 2021).", "At Au the isomer shift comes out as +4.56 mm/s.", "By Löwdin's projections in the DFT code, Au's d orbitals hold 9.58 electrons, and dxy + dx²−y² − (dxz + dyz)/2 − dz² is −0.02, with z along the axis of Vzz. These counts move charge from anions to cations, so they compare only between sites with like neighbours, and to about 0.03 electron. A positive imbalance makes Vzz more positive, but uneven p orbitals, which aren't counted, often outweigh it.", "The isomer shift is against a source in Pt, from the density at the nucleus by a straight line that is fitted to the measured shifts of 12 sites. It misses those by nearly a fifth of their range, so the shift isn't given as a value."]}, "run_times": {"this_property": ["r²SCAN single point with electric field gradients (10 atoms, 1,800 k-points): 3.4 min on 4 vCPUs (Intel Xeon).", "r²SCAN single point with electric field gradients on a coarser k-mesh as a check (10 atoms, 864 k-points): 61 s on 4 vCPUs (Intel Xeon).", "r²SCAN single point (10 atoms, 384 k-points): 37 s on 4 vCPUs (AMD EPYC).", "Together these used 20 vCPU-minutes."]}}